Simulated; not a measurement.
{"formula": "Ca2YZn4Ge4", "space_group": "Immm", "property": "Bader charges", "method": {"name": "r²SCAN, with Bader's analysis of the density", "program": "our DFT code", "known_error": "In our tests on over 100 crystals, our DFT code's and VASP's mean charges of an element differed by 0.01 e in the median, and by about 0.3 e at most, in perchlorates, where our DFT code's match a calculation with all the electrons."}, "notes": ["Sites are numbered by element in the order of the structure's list, and are given only where an element's atoms differ by 0.05 e or more.", "A Bader charge is not an oxidation state: in a salt it's usually smaller, and in an alloy it also counts how the atoms share the space.", "Our own script averages the atoms' charges, and gives any maximum of the density on a bond between two like atoms of a non-metal or metalloid to those atoms.", "Electrons between the atoms, as in an electride, count as an atom's unless the density has a maximum there."], "structure": {"cell": {"a": 4.153, "b": 4.18, "c": 25.228}, "sites": [["Ca", "4i", 0, 0, 0.3545], ["Y", "2b", 0, 0.5, 0.5], ["Zn", "4i", 0, 0, 0.0946], ["Zn", "4j", 0.5, 0, 0.2504], ["Ge", "4i", 0, 0, 0.1908], ["Ge", "4j", 0.5, 0, 0.452]], "relaxed_in": "r²SCAN", "starting_structure": "a calculated one from the Open Quantum Materials Database"}, "values": {"mean_charges_e": {"Ca": 1.4, "Y": 1.66, "Zn": -0.1, "Ge": -1.01}, "charges_of_unlike_sites_e": {"Zn1": -0.37, "Zn2": 0.16}, "mean_basin_volumes_Å3": {"Ca": 14.2, "Y": 17.1, "Zn": 18.1, "Ge": 25.2}}, "ground_state": {"method": "r²SCAN", "program": "our DFT code", "energy_above_hull_meV_per_atom": 22, "magnetic_order": "none"}, "run_times": {"this_property": ["Our DFT code, r²SCAN single point with Bader charges (11 atoms, 400 k-points): 36 s on 4 vCPUs (AMD EPYC)."]}}